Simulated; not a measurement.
{"material": "amorphous As₁₇Ge₁₀Te₇₃", "family": "selector and phase-change alloys", "design": {"base": "Te", "second": "As", "second_percent": 17, "third": "Ge", "third_percent": 10, "fourth": null, "fourth_percent": 0}, "nominal_atomic_percent": {"As": 17.0, "Ge": 10.0, "Te": 73.0}, "method": "One cell of this glass, which learned potentials quenched from the melt and DFT then relaxed. One cell's values scatter about the glass's. The melts were cooled under a load, which was chosen to bring six trial glasses near their measured densities. So fast a quench leaves more disorder than a real glass has, and the composition may really crystallise or unmix. The cells were relaxed in r²SCAN+rVV10 at one k-point, without spin, first by VASP and then more tightly by our DFT code, which moved this cell's atoms by up to 0.75 Å. The density, the neighbours, the spectrum and HSE06's levels are our DFT code's, of the cells as it left them. The moduli, the formation energy and any dielectric constant are VASP's, of the cells as VASP had left them. A cell counts as relaxed if no force is over 0.15 eV/Å. A learned potential proposes how the ions follow a strain or a field, and directions in which it slides are pinned. That can leave one cell's modulus a fifth too high. The moduli are Voigt's averages, an upper bound. Neighbours are counted within 0.4 Å of the sum of their covalent radii but not across four-membered rings, and their means are over the atoms. The mean bond length averages each kind of bond's median. The formation energy is from the elements' crystals and molecules, whose runs had their own cutoff and k-meshes, with no correction. The electrons' responses are plain r²SCAN's. The spectrum is our DFT code's, of independent electrons on a 2×2×2 mesh, with the empty bands raised by HSE06's shift. Tauc's line is fitted where α is 100,000 to 400,000 per cm. The index is at 1550 nm, from that spectrum alone. The index leaves out the defects' absorption, below the Tauc gap or under 0.25 eV in r²SCAN. A nearly gapless cell's index can be a fifth from the others'. In plain r²SCAN this cell's gap is 0.28 eV at Γ, but 0.01 eV on the spectrum's mesh, so a gap at Γ overstates its band gap.", "check_against_measurements": {"summary": "Against measurements on chalcogenide films and glasses, this method's mean error, and its root-mean-square error in a change, were: density 3% low and 4% (32 cases, and 1 with no value); Young's modulus 14% low and 20% (32 cases); index 7% high and 11% (18 cases); dielectric constant κ 4% high and 24% (8 cases, and 2 with no value); Tauc gap 22% low and 29% (27 cases). Over amorphous materials of all sorts, they were 1% high and 2% for 50 bond lengths, and 1% high and 13% for 53 coordination numbers. Between like materials the Tauc gap did no better than predicting no change. There were too few cases to judge dielectric constant κ. No formation energy or thermal conductivity was compared. The check didn't have our DFT code's relaxation, spectra and levels, so the errors with those are untested.", "properties": {"density": {"bar": "met", "least_change_taken_as_resolved": "10%"}, "Young's modulus": {"bar": "missed, with an error in a change of 20%, against a bar of 13% and 44% for predicting no change", "least_change_taken_as_resolved": "22%"}, "refractive index": {"bar": "missed, with an error in a change of 11%, against a bar of 3.5% and 22% for predicting no change", "least_change_taken_as_resolved": "13%"}, "mean bond length": {"bar": "missed, with an error in a change of 2.7% among films, against a bar of 2% and 22% for predicting no change", "least_change_taken_as_resolved": "4%"}, "mean coordination number": {"bar": "missed, with an error in a change of 13% (15% among films), against a bar of 10% and 69% for predicting no change", "least_change_taken_as_resolved": "17%"}}, "failed": {"Tauc gap, between like materials": "an error in a change of 29%, against a bar of 9% and 24% for predicting no change"}}, "atoms_in_the_cell": {"As": 18, "Ge": 10, "Te": 75}, "density_g_per_cm3": 5.469, "youngs_modulus_gpa": null, "mean_coordination": 2.602, "mean_bond_length_angstrom": 2.713, "formation_energy_ev_per_atom": 0.1, "refractive_index": 4.508, "bulk_modulus_gpa": null, "shear_modulus_gpa": null, "hse06_gap_between_levels_at_gamma_ev": 0.424, "failures": ["It gave no response to a field. As VASP had left it, its gap in r²SCAN is under 0.25 eV, which is too narrow for a finite field."], "structure_from_the_learned_potential": {"cubic_cell_side_angstrom": 15.08, "positions_angstrom": {"As": [[8.307, 0.261, 1.725], [7.988, 14.934, 10.632], [7.52, 12.707, 6.886], [4.683, 12.928, 10.634], [4.065, 10.526, 13.068], [13.496, 3.904, 5.144], [14.238, 4.633, 10.562], [4.733, 6.993, 13.745], [10.01, 14.886, 12.125], [12.36, 5.491, 11.977], [14.324, 3.055, 2.922], [13.085, 11.174, 2.229], [8.1, 4.746, 5.902], [6.545, 13.625, 1.439], [7.635, 2.17, 11.455], [12.838, 4.517, 8.488], [6.776, 3.511, 9.561], [4.405, 7.787, 3.329]], "Ge": [[12.7, 7.882, 11.619], [2.21, 6.924, 2.273], [2.221, 0.066, 13.747], [6.026, 13.796, 3.913], [5.075, 6.378, 6.802], [12.402, 1.547, 2.553], [10.386, 2.665, 14.461], [10.677, 5.756, 2.851], [2.035, 3.839, 14.662], [10.035, 11.027, 9.234]], "Te": [[0.392, 12.422, 15.003], [13.965, 12.447, 7.443], [12.372, 14.82, 4.446], [9.784, 5.41, 14.22], [7.894, 1.507, 14.543], [7.957, 11.431, 1.335], [0.773, 2.973, 7.922], [8.74, 9.831, 5.816], [4.672, 8.478, 11.483], [2.955, 1.133, 5.541], [5.542, 4.275, 5.329], [0.282, 9.932, 1.891], [4.262, 1.586, 1.806], [6.878, 8.026, 14.892], [8.71, 3.033, 7.892], [3.143, 13.118, 0.037], [11.95, 6.062, 5.094], [13.251, 4.269, 0.822], [2.444, 3.644, 12.124], [0.433, 0.696, 10.024], [0.641, 10.668, 11.476], [4.204, 4.587, 0.824], [0.15, 0.778, 5.449], [10.284, 8.661, 12.088], [8.686, 14.167, 4.837], [6.103, 4.67, 13.019], [12.426, 1.909, 8.217], [12.511, 0.354, 0.219], [6.677, 10.624, 13.813], [10.638, 13.386, 0.715], [6.071, 14.965, 6.835], [12.005, 14.103, 10.583], [3.697, 5.936, 8.995], [4.28, 10.214, 2.298], [8.23, 6.599, 3.238], [5.599, 11.271, 4.75], [4.096, 1.451, 12.529], [11.028, 9.421, 7.381], [4.61, 0.099, 9.219], [10.752, 5.439, 9.873], [1.203, 8.458, 9.942], [1.671, 11.02, 4.596], [9.784, 13.378, 8.172], [7.608, 6.909, 7.379], [0.221, 14.087, 12.422], [0.297, 5.755, 15.01], [11.628, 9.246, 3.212], [1.292, 12.811, 8.73], [3.246, 12.196, 6.687], [2.9, 9.008, 14.891], [9.838, 11.675, 3.935], [7.913, 9.837, 10.176], [12.308, 11.256, 14.753], [14.563, 10.116, 6.041], [3.606, 8.232, 5.766], [1.199, 1.566, 0.583], [14.337, 9.051, 13.355], [6.67, 1.847, 3.188], [11.482, 11.385, 11.361], [14.922, 14.153, 3.221], [7.595, 5.132, 0.883], [6.414, 13.837, 12.451], [10.304, 2.37, 11.498], [3.461, 3.238, 8.627], [5.824, 11.235, 8.908], [10.23, 3.089, 2.453], [11.22, 7.508, 0.91], [3.28, 14.462, 3.414], [2.443, 4.602, 3.552], [15.063, 7.615, 3.644], [13.638, 8.092, 9.142], [11.003, 2.233, 5.871], [0.736, 5.353, 5.714], [7.387, 5.74, 10.827], [13.88, 2.309, 11.704]]}}, "structure_relaxed_by_dft": {"cubic_cell_side_angstrom": 15.234, "positions_angstrom": {"As": [[8.343, 0.471, 1.694], [7.668, 14.974, 10.838], [7.512, 12.941, 6.907], [4.544, 12.508, 11.62], [4.994, 10.756, 13.312], [13.823, 4.038, 5.181], [14.303, 4.666, 10.603], [5.436, 7.421, 14.177], [9.821, 15.138, 12.237], [12.299, 5.516, 11.84], [14.456, 3.093, 2.945], [13.264, 11.2, 2.137], [8.031, 4.615, 5.986], [6.604, 13.974, 1.248], [7.233, 2.128, 11.534], [13.039, 4.61, 8.443], [6.62, 3.742, 9.747], [4.622, 7.954, 3.41]], "Ge": [[12.846, 7.924, 11.692], [2.5, 7.136, 2.453], [2.208, 0.097, 13.735], [6.07, 13.915, 3.724], [5.046, 6.392, 6.876], [12.447, 1.683, 2.935], [10.333, 2.627, 14.435], [10.896, 5.677, 2.927], [1.956, 3.873, 14.623], [9.891, 11.37, 9.411]], "Te": [[0.306, 12.53, 14.891], [14.54, 12.589, 8.027], [12.142, 0.102, 5.007], [9.957, 5.407, 14.418], [7.786, 1.782, 14.757], [8.045, 11.813, 1.015], [0.929, 2.812, 7.904], [9.062, 9.766, 5.892], [4.869, 8.574, 11.882], [2.798, 1.164, 5.277], [5.513, 4.462, 5.182], [0.366, 10.139, 1.631], [4.228, 1.492, 1.713], [7.879, 8.444, 14.688], [8.281, 2.802, 7.983], [3.053, 13.227, 15.067], [12.147, 6.082, 5.164], [13.364, 4.0, 0.718], [2.326, 3.6, 12.1], [0.388, 0.632, 9.89], [0.758, 10.448, 12.294], [4.214, 4.403, 0.638], [15.215, 0.657, 5.356], [10.456, 8.815, 11.915], [8.67, 13.95, 4.773], [6.062, 4.988, 13.193], [12.339, 2.068, 8.616], [13.127, 0.013, 1.01], [7.695, 11.021, 13.462], [10.772, 13.569, 0.921], [5.905, 15.068, 6.718], [11.762, 14.41, 10.623], [3.597, 5.986, 8.995], [4.344, 10.344, 2.323], [8.523, 6.684, 3.352], [5.774, 11.307, 4.504], [4.099, 1.475, 12.559], [11.111, 9.786, 7.712], [4.644, 0.14, 9.147], [10.99, 5.85, 9.579], [1.363, 8.392, 10.553], [1.431, 11.565, 4.701], [9.665, 13.769, 8.36], [7.59, 6.774, 7.428], [0.371, 14.133, 12.312], [0.154, 5.715, 15.078], [12.039, 9.176, 3.271], [1.915, 13.418, 8.682], [3.498, 12.429, 6.377], [2.523, 7.918, 15.225], [10.107, 11.468, 3.969], [7.766, 9.947, 10.124], [12.281, 11.401, 14.909], [15.085, 10.322, 6.591], [3.663, 8.295, 5.805], [1.246, 1.577, 0.47], [14.17, 8.915, 13.784], [6.599, 1.716, 3.285], [11.426, 11.631, 11.488], [14.815, 14.028, 3.261], [7.701, 5.541, 0.9], [6.225, 14.163, 12.915], [9.864, 2.509, 11.667], [3.642, 3.157, 8.714], [5.625, 11.59, 9.405], [10.26, 3.093, 2.523], [11.479, 7.44, 0.997], [3.282, 14.504, 3.342], [2.573, 4.587, 3.066], [0.275, 7.801, 3.667], [14.095, 8.201, 9.37], [10.902, 2.295, 6.197], [0.806, 5.457, 5.525], [7.936, 5.548, 11.195], [13.764, 2.276, 11.498]]}}, "structure_as_vasp_had_left_it": {"cubic_cell_side_angstrom": 15.228, "positions_angstrom": {"As": [[8.305, 0.438, 1.711], [7.743, 14.897, 10.858], [7.53, 12.881, 6.944], [4.559, 12.502, 11.629], [4.976, 10.726, 13.303], [13.758, 3.981, 5.094], [14.325, 4.638, 10.509], [5.354, 7.369, 14.076], [9.888, 15.092, 12.266], [12.359, 5.482, 11.835], [14.411, 3.123, 2.816], [13.264, 11.308, 2.179], [8.008, 4.619, 5.93], [6.56, 13.93, 1.268], [7.309, 2.073, 11.497], [13.009, 4.586, 8.374], [6.693, 3.691, 9.714], [4.591, 7.886, 3.49]], "Ge": [[12.869, 7.907, 11.733], [2.449, 7.123, 2.549], [2.239, 0.127, 13.769], [6.018, 13.836, 3.747], [5.041, 6.38, 6.926], [12.391, 1.722, 2.668], [10.313, 2.666, 14.465], [10.831, 5.751, 2.926], [1.932, 3.861, 14.615], [9.934, 11.327, 9.42]], "Te": [[0.334, 12.61, 14.939], [14.661, 12.706, 8.04], [12.154, 0.055, 4.68], [9.914, 5.473, 14.401], [7.776, 1.731, 14.741], [7.927, 11.726, 1.043], [1.022, 2.829, 7.944], [9.059, 9.723, 5.895], [4.859, 8.582, 11.792], [2.721, 0.955, 5.471], [5.46, 4.442, 5.219], [0.408, 10.236, 1.746], [4.135, 1.505, 1.82], [7.757, 8.376, 14.708], [8.349, 2.797, 7.915], [3.098, 13.245, 15.086], [12.106, 6.082, 5.157], [13.33, 4.143, 0.636], [2.341, 3.607, 12.099], [0.44, 0.65, 9.887], [0.785, 10.494, 12.316], [4.172, 4.387, 0.681], [15.128, 0.652, 5.304], [10.464, 8.768, 11.973], [8.623, 13.895, 4.769], [6.053, 4.915, 13.178], [12.368, 2.013, 8.475], [12.704, 0.322, 0.473], [7.669, 10.992, 13.477], [10.668, 13.614, 0.772], [5.969, 15.044, 6.772], [11.835, 14.36, 10.655], [3.641, 6.001, 9.083], [4.333, 10.231, 2.312], [8.444, 6.741, 3.333], [5.788, 11.219, 4.493], [4.134, 1.485, 12.584], [11.127, 9.729, 7.706], [4.74, 0.178, 9.209], [11.0, 5.82, 9.601], [1.378, 8.431, 10.567], [1.507, 11.677, 4.862], [9.688, 13.722, 8.351], [7.602, 6.758, 7.423], [0.403, 14.157, 12.34], [0.174, 5.774, 14.994], [12.084, 9.21, 3.3], [2.059, 13.408, 8.765], [3.629, 12.245, 6.544], [2.55, 8.031, 0.122], [10.11, 11.42, 3.958], [7.814, 9.909, 10.154], [12.308, 11.452, 14.927], [15.105, 10.367, 6.641], [3.622, 8.27, 5.879], [1.157, 1.591, 0.468], [14.197, 8.95, 13.814], [6.549, 1.71, 3.301], [11.465, 11.595, 11.504], [14.913, 14.352, 2.971], [7.653, 5.529, 0.891], [6.245, 14.148, 12.941], [9.934, 2.468, 11.649], [3.742, 3.17, 8.796], [5.65, 11.531, 9.435], [10.19, 3.181, 2.476], [11.42, 7.521, 1.002], [3.192, 14.414, 3.388], [2.471, 4.565, 3.116], [0.224, 7.86, 3.712], [14.086, 8.259, 9.406], [10.906, 2.189, 6.075], [0.74, 5.406, 5.536], [7.966, 5.492, 11.215], [13.767, 2.264, 11.436]]}}, "notes_on_the_results": {"why_null": "Values of youngs_modulus_gpa, bulk_modulus_gpa and shear_modulus_gpa that aren't known to be sound are left out."}, "run_times": ["melt and quench on a learned NEP in LAMMPS, and an anneal on PET-MAD-S 1.6, 6 runs (97 to 103 atoms): 649 to 767 s each on 4 vCPUs (Intel Xeon).", "r²SCAN+rVV10 relaxation in our DFT code, 6 runs (97 to 103 atoms): 74 to 781 s each on 8 vCPUs (AMD EPYC, Intel Xeon).", "r²SCAN optical spectrum and HSE06 levels in our DFT code, 6 runs (97 to 103 atoms): 119 to 256 s each on 16 vCPUs (AMD EPYC, Intel Xeon)."]}